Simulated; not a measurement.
{"formula": "Ho2Zn17", "space_group": "P6_3/mmc", "property": "plasma frequency and Fermi velocity", "method": {"name": "r²SCAN", "program": "Our DFT code and BoltzTraP2 26.3.1", "known_error": "In our tests on 28 metals, its plasma frequencies missed the measured ones by 13% in the median and were mostly too high, most of all in the magnets Fe and FeSn, at 1.7 and 2.6 times the measured."}, "notes": ["BoltzTraP2 interpolated the bands from 3542 irreducible k-points. The sums over the Fermi surface are at 300 K, without spin–orbit coupling. The plasma frequency is Drude's, unscreened. All electrons are taken to have one mean free path λ, which isn't calculated. Correlations that make electrons heavier are left out.", "The remaining notes are on the crystal's structure and ground state.", "Ho is calculated as trivalent, with its 4f electrons held in the core, so their moment and levels are left out. Its PAW file is pslibrary's, regenerated with an added f projector that was set by agreement with VASP."], "values": {"plasma_frequency_eV": 4.06, "rms_fermi_velocity_1e5_m_per_s": 6.48, "resistivity_times_mean_free_path_1e-16_ohm_m2": 20.9, "lowest_plasma_frequency_eV": 3.98, "highest_plasma_frequency_eV": 4.2, "resistivity_times_mean_free_path_along_best_axis_1e-16_ohm_m2": 19.7, "resistivity_times_mean_free_path_along_worst_axis_1e-16_ohm_m2": 21.5}, "structure": {"cell": {"a": 8.833, "c": 8.618}, "sites": [["Ho", "2b", 0, 0, 0.25], ["Ho", "2c", "1/3", "2/3", 0.25], ["Zn", "4f", "1/3", "2/3", 0.601], ["Zn", "6g", 0.5, 0, 0], ["Zn", "12j", 0.3678, 0.0386, 0.25], ["Zn", "12k", 0.1621, 0.3242, 0.0202]], "relaxed_in": "r²SCAN", "starting_structure": "a calculated one from the Materials Project"}, "ground_state": {"method": "r²SCAN", "program": "our DFT code", "energy_above_hull_meV_per_atom": 0, "magnetic_order_without_4f_moments": "none"}, "notes_on_the_results": {"notes": ["The plasma frequency is 3.98 eV in the ab plane and 4.20 along c, with a root mean square of 4.06. On their own k-mesh, these sums have 0.23 states per eV and atom at the Fermi level.", "The resistivity times λ is 21.5 × 10⁻¹⁶ Ω m² in the ab plane and 19.7 along c, with a harmonic mean of 20.9."]}, "run_times": {"this_property": ["Our DFT code, r²SCAN single point with band energies, 16 runs (38 atoms, 5×5×5 k-mesh): from 34 s (bands at 24 k-points) to 6.5 min (bands at 1,181 k-points) on 16 vCPUs (Intel Xeon), summing to 52 min.", "BoltzTraP2, band interpolation and Boltzmann transport, 6 runs (38 atoms, 9 bands): from 3 s (24 irreducible k-points) to 19 s (1,360 irreducible k-points) on 4 vCPUs (AMD EPYC), summing to 49 s.", "BoltzTraP2, band interpolation and Boltzmann transport (38 atoms, 9 bands, 3,542 irreducible k-points): 1.8 min on 32 vCPUs (AMD EPYC).", "Together these used 15 vCPU-hours."]}}